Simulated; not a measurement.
{"formula": "MnRhVO6", "space_group": "P-31c", "property": "magnetic ground state among collinear orders", "method": {"name": "r²SCAN+U (U = 1.7 eV on Mn and 1 eV on V)", "program": "dft", "known_error": "On oxides and halides with a U in our tests, it told rightly whether a magnet has a net moment or is an antiferromagnet in 158 of 184, missed measured ordered moments by 0.3 μB on average, and gave an order to 10 of 11 that really have none. Its competing phases and elements may have used any of our builds. Put on one zero, their energies agreed within 0.13 meV per atom in nine of ten, but about one magnetic run in fifty ended in another state."}, "notes": ["The moments are spins alone, and a site's is that within a sphere whose radius is about 0.4 of its atom's shortest bond.", "In our tests on oxides, the gap in r²SCAN with a U missed measured ones by 0.5 eV on average, and was about as often too wide as too narrow."], "caution": "Some of these results are doubtful; see the notes after them.", "structure": {"cell": {"a": 4.768, "c": 8.678}, "sites": [["Mn", "2b", 0, 0, 0], ["Rh", "2c", "1/3", "2/3", 0.25], ["V", "2d", "2/3", "1/3", 0.25], ["O", "12i", 0.0207, 0.3384, 0.6242]], "relaxed_in": "r²SCAN+U (U = 1.7 eV on Mn and 1 eV on V)", "starting_structure": "a calculated one from the Alexandria database"}, "values": {"magnetic_order": "antiferromagnetic", "kind_of_order_is_decided_in_this_method": true, "net_moment_μB_per_formula_unit": 0.0, "site_moments_μB": {"Mn": [2.6, -2.6]}, "list_of_orders": [{"order": "the ground state's order (spins opposed in all of the Mn–Mn pairs at 4.34 Å and 2/3 at 4.77 Å)", "energy_meV_per_magnetic_atom": -13.0}, {"order": "spins opposed in all of the Mn–Mn pairs at 4.34 Å and none at 4.77 Å", "energy_meV_per_magnetic_atom": -9.2}, {"order": "spins opposed in half of the Mn–Mn pairs at 4.34 Å and 2/3 at 4.77 Å", "energy_meV_per_magnetic_atom": -8.2}, {"order": "spins opposed in half of the Mn–Mn pairs at 4.34 Å and none at 4.77 Å", "energy_meV_per_magnetic_atom": -4.6}, {"order": "parallel spins", "energy_meV_per_magnetic_atom": 0}]}, "ground_state": {"method": "r²SCAN+U", "program": "dft", "energy_above_hull_meV_per_atom": 86}, "notes_on_the_results": {"notes": ["By their coarse meshes of k-points, the list's energies can be several meV off.", "Spins are opposed in all of the Mn–Mn pairs at 4.34 Å and in 2/3 at 4.77 Å. The spins form alternating (102) layers, 3.0 Å apart.", "This is the lowest state found from eight collinear starts. The list's distances and energies, per Mn, are from rougher runs with fewer k-points, on the structure relaxed from parallel spins. With the two compared states relaxed and with the full k-points, this state lies 13.3 meV per Mn below parallel spins. The list leaves out further states, from −2.4 up."]}}